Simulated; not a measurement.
{"material": "amorphous Sn₄₆In₃₂Zn₂₂ oxide", "family": "amorphous oxide semiconductors", "design": {"base": "Sn", "second": "In", "second_percent": 32, "third": "Zn", "third_percent": 22, "fourth": null, "fourth_percent": 0}, "nominal_atomic_percent": {"In": 12.21, "O": 61.83, "Sn": 17.56, "Zn": 8.4}, "method": "The learned potential PET-MAD-S 1.6 cooled 6 melts of about 99 atoms (starting temperature 3400 to 4300 K) at 75 to 260 K/ps, with its pressure corrected to DFT's, to 45% of their starting temperature, and then to 300 K in a few ps. r²SCAN+rVV10 then relaxed each glass's atoms and volume at 0 K. Springs kept the hot anions from pairing. So fast a quench leaves more disorder than a real glass has, and the composition may really crystallise or unmix. VASP then calculated the cells in r²SCAN+rVV10 at one k-point, without spin. A cell counts as relaxed if no force is over 0.15 eV/Å. A learned potential proposes how the ions follow a strain or a field, and directions in which it slides are pinned. That can leave one cell's modulus a fifth too high. The moduli are Voigt's averages, an upper bound. Neighbours are counted within 1.32 times the cation's usual distance to its three nearest anions, and their means are over the cations. The mean bond length averages each kind of bond's median. The formation energy is from the elements' crystals and molecules, whose runs had their own cutoff and k-meshes, with no correction. The electrons' responses are plain r²SCAN's. ε∞ is from our DFT code, by perturbation theory on a 3×3×3 mesh, with the cells as VASP had relaxed them. The ions' part of κ is VASP's, with Born charges from a finite field at one k-point. The spectrum is VASP's, of independent electrons on a 3×3×3 mesh, with the empty bands raised by HSE06's shift. Tauc's line is fitted where α is 30,000 to 200,000 per cm, and no gap is given where it ends well below the cells' lowest transitions. The index is at 633 nm, from our DFT code's ε∞, with that spectrum's dispersion.", "check_against_measurements": {"summary": "Against measurements on dense films and bulk glasses of oxides and oxynitrides, this method's mean error, and its root-mean-square error in a change, were: density 1% low and 5% (45 cases); Young's modulus 18% low and 21% (29 cases); index 1% high and 3% (34 cases); dielectric constant κ 3% low and 37% (76 cases); Tauc gap 13% low and 23% (31 cases, and 1 with no value). Over amorphous materials of all sorts, they were 1% high and 2% for 50 bond lengths, and 1% high and 13% for 53 coordination numbers. No formation energy or thermal conductivity was compared. Those cases had ε∞ from VASP's finite field at one k-point, so the index and κ with our DFT code's ε∞ haven't been compared with measurements.", "properties": {"density": {"bar": "met", "least_change_taken_as_resolved": "12%"}, "Young's modulus": {"bar": "missed, with an error in a change of 21% (23% among films), against a bar of 11% and 64% for predicting no change", "least_change_taken_as_resolved": "26%"}, "refractive index": {"bar": "missed, with an error in a change of 4.1% among films, against a bar of 3.5% and 19% for predicting no change", "least_change_taken_as_resolved": "7%"}, "dielectric constant κ": {"bar": "missed, with an error in a change of 37% (45% among films), against a bar of 15% and 90% for predicting no change", "least_change_taken_as_resolved": "57%"}, "mean bond length": {"bar": "missed, with an error in a change of 2.7% among films, against a bar of 2% and 22% for predicting no change", "least_change_taken_as_resolved": "4%"}, "mean coordination number": {"bar": "missed, with an error in a change of 13% (15% among films), against a bar of 10% and 69% for predicting no change", "least_change_taken_as_resolved": "17%"}}}, "density_g_per_cm3": {"mean": 6.483, "standard_error": 0.072, "cells": 6}, "youngs_modulus_gpa": {"mean": 109.027, "standard_error": 3.147, "cells": 6}, "refractive_index": {"mean": 2.169, "standard_error": 0.016, "cells": 4}, "static_dielectric_constant": {"mean": 17.109, "standard_error": 0.582, "cells": 4}, "mean_coordination": {"mean": 5.451, "standard_error": 0.049, "cells": 6}, "mean_bond_length_angstrom": {"mean": 2.083, "standard_error": 0.005, "cells": 6}, "formation_energy_ev_per_atom": {"mean": -1.726, "standard_error": 0.008, "cells": 6}, "reuss_lower_bound_on_youngs_modulus_gpa": 91.548, "neighbours": {"In": {"O": {"number": 5.75, "median_distance_angstrom": 2.169}}, "O": {"In": {"number": 1.131, "median_distance_angstrom": 2.169}, "Sn": {"number": 1.628, "median_distance_angstrom": 2.058}, "Zn": {"number": 0.607, "median_distance_angstrom": 1.991}}, "Sn": {"O": {"number": 5.731, "median_distance_angstrom": 2.058}}, "Zn": {"O": {"number": 4.44, "median_distance_angstrom": 1.991}}}, "notes_on_the_results": {"remarks": ["1 of the 6 melts showed Bragg peaks at first, and ended amorphous only when cooled again, faster.", "HSE06's highest filled and lowest empty levels at Γ, which may be a defect's, lie 2.03, 2.12, 2.10, 2.24 eV apart in the cells. It puts the six levels on each side of the gap 1.14 eV further apart, on average, than r²SCAN does.", "No Tauc gap is given, since the fitted line ends below the cells' lowest transitions.", "The cells' own indices are 2.212, 2.159, 2.168, 2.134, and those cells' mean density is 6.545 g/cm³."]}, "run_times": ["r²SCAN response to a field in our DFT code, 4 runs (97 to 102 atoms): 30 to 32 s each on one H100."]}